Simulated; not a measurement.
{"material": "amorphous SiO₂/largely crystalline HfO₂ with an oxide layer of 75% Pb and 25% Cs", "family": "dipole layers between amorphous silica and largely crystalline hafnia", "design": {"dopant": "Cs", "codopant": "Pb", "share": 75}, "added_cations_1e14_per_cm2": {"Cs": 1.81, "Pb": 5.44}, "method": "Learned potentials made this structure. NEP89 quenched the two films, and PET-MAD relaxed them, and then, with every mass set to 25 u, melted the middle of the stack at 5000 K, held it at 3200 K for 4.5 ps, cooled it to 1400 K in 9 ps and then to 100 K, and relaxed it. r²SCAN at 500 eV (PAW, Γ point, dipole correction) then relaxed it for up to 12 steps, towards 0.12 eV/Å. Atoms tagged 0 stayed where the potentials put them, and those tagged 2 moved as one body. The undoped stacks' and crystalline oxides' values were calculated beforehand in the DFT code, with the same PAW files. A threshold shift is the vacuum step of a blank, which is the same stack with a layer of HfO₂, less this stack's.", "check_against_measurements": "This method missed its check: for six elements, differences between mean shifts were 0.32 V off, where 0.25 was allowed and predicting no change gives 0.44. That supports a large change's direction, and not its size. The other quantities are unchecked. No measured shift was compared for Cs. No measured shift was compared for Pb.", "limits": "There is no silicon channel, gate metal or fixed charge, and the layer was put at the interface by hand. The potentials have no explicit long-range electrostatics. PET-MAD's energies favour large dipoles more than r²SCAN's do, so it probably exaggerates differences between layers. The slab's free faces can set its gap. The melt's height is fixed by an assumed volume for each oxide, which the added thickness mostly repeats.", "note": "This is one small glass. Its step scatters from glass to glass by 0.6 to 1.2 V, depending on the layer, so only the mean of many is a prediction. A state's shares are as the DFT code divides it among the atoms, and another division would give other shares.", "zero_of_the_shifts": "The blank only adds HfO₂ to HfO₂, which should shift nothing, yet its vacuum step lies 0.26 ± 0.05 V from that of the stack with no layer, for an unknown cause. So the zero of these shifts is unsure by about that much, and those from the blank were mostly more negative than the measured ones.", "threshold_shift_of_all_cells_V": {"mean": -1.32, "standard_error": 0.08, "cells": 127, "mean_from_the_stack_with_no_layer": -1.052}, "r2SCAN": {"vacuum_step_hafnia_less_silica_eV": -0.178, "slab_gap_eV": 3.347, "highest_filled_state_shares": {"O": 0.77, "Si": 0.0, "Hf": 0.03, "Pb": 0.2, "Cs": 0.0}, "lowest_empty_state_shares": {"O": 0.6, "Si": 0.29, "Hf": 0.01, "Pb": 0.09, "Cs": 0.02}, "threshold_shift_V": -1.052, "largest_force_left_eV_per_angstrom": 0.076, "dopants": {"Cs": {"effective_coordination_number": 5.89, "oxygen_bond_angstrom": 3.189, "share_of_its_oxygens_on_Si": 0.33, "share_of_its_oxygens_on_Hf": 0.67}, "Pb": {"effective_coordination_number": 3.41, "oxygen_bond_angstrom": 2.303, "share_of_its_oxygens_on_Si": 0.12, "share_of_its_oxygens_on_Hf": 0.82}}, "Si_O_Si_bridges": 46, "oxygens_on_one_Si": 3, "O_O_bonds": 0}, "structure_from_the_learned_potentials": {"cell_angstrom": [10.5, 10.5, 30.0], "elements": "O Si O O Si Si O O O O O Si O Si O Si O O Si O O O O Si Si O Si O Si O Si O O O Si Si O O Si O O O Si O Si O Si Si Si O O O Si Si O O O Si O O O O O O O Si O O O O O O O O O Hf Hf O O O O O O O O Hf O O O O O O O Hf O O O O O O Hf Hf O O O O Hf O Hf Hf O O O Hf Hf O O O O Hf O O O Hf O Hf O O O Hf Hf Hf O Hf O Hf O Hf Hf Hf Hf O O Hf Pb Cs Pb Pb O Cs O Pb O O O O Pb Pb O", "tags": "100000110010011000101101101111001010101110010001001100001110001000001010212211122222122112221212211112211111122111121221112122222222221111221111111111111111111", "positions_angstrom": [[8.446, 9.436, 9.671], [5.124, 1.172, 6.265], [5.323, 3.706, 8.603], [8.865, 1.651, 5.968], [7.66, 2.62, 6.487], [10.136, 1.412, 6.938], [7.686, 1.503, 12.32], [3.702, 0.405, 10.429], [8.237, 4.099, 6.234], [4.528, 6.225, 8.609], [2.282, 0.001, 12.596], [8.641, 9.618, 8.095], [7.549, 8.554, 5.243], [3.461, 0.968, 11.924], [4.092, 4.891, 12.513], [0.167, 6.698, 8.629], [8.772, 8.165, 7.393], [3.753, 8.69, 9.07], [2.802, 9.976, 9.458], [9.89, 0.076, 7.816], [1.116, 1.857, 10.213], [4.996, 0.92, 12.568], [0.75, 8.021, 7.833], [9.819, 7.304, 11.627], [0.906, 9.946, 11.822], [2.434, 0.303, 8.129], [7.352, 8.668, 10.596], [8.248, 7.744, 11.593], [3.076, 4.081, 11.603], [3.254, 4.298, 9.979], [5.025, 7.752, 8.654], [9.002, 6.321, 5.425], [6.147, 1.77, 10.312], [10.246, 2.674, 7.967], [9.221, 1.57, 12.958], [6.013, 2.256, 8.8], [8.998, 1.278, 14.507], [3.163, 4.462, 7.206], [0.21, 2.832, 9.489], [1.534, 4.544, 12.006], [6.573, 9.796, 11.422], [3.552, 1.296, 5.885], [1.809, 5.321, 6.904], [3.085, 2.508, 12.012], [9.44, 5.14, 6.453], [1.423, 5.681, 8.456], [2.34, 0.419, 6.519], [10.445, 4.347, 11.868], [8.935, 7.883, 5.784], [7.305, 10.165, 7.37], [1.449, 9.596, 10.314], [9.797, 3.111, 12.694], [4.047, 4.688, 8.598], [1.264, 8.144, 6.284], [5.156, 1.198, 7.903], [0.493, 4.634, 6.183], [6.26, 7.856, 9.726], [6.358, 0.876, 11.643], [10.184, 0.472, 12.178], [9.471, 5.82, 7.93], [0.996, 1.225, 6.113], [10.416, 8.448, 5.38], [9.853, 5.818, 12.331], [2.024, 6.709, 6.037], [6.22, 2.295, 5.775], [6.49, 9.203, 6.322], [7.465, 2.416, 8.091], [5.609, 8.139, 7.178], [10.331, 7.093, 10.12], [2.268, 9.375, 5.996], [10.053, 4.073, 10.268], [5.518, 10.246, 5.588], [4.447, 5.022, 24.707], [8.38, 4.969, 20.884], [6.932, 10.271, 22.939], [8.407, 3.272, 24.326], [9.601, 6.649, 20.615], [0.25, 10.376, 19.021], [2.847, 10.076, 19.254], [1.682, 3.268, 22.94], [4.45, 8.52, 24.703], [6.929, 3.272, 22.944], [9.654, 3.28, 22.739], [4.45, 1.521, 24.704], [3.938, 5.287, 16.939], [5.817, 5.022, 23.234], [4.407, 10.273, 22.746], [0.355, 1.511, 21.095], [3.082, 3.063, 18.834], [1.682, 6.768, 22.942], [2.007, 1.516, 24.754], [9.702, 1.524, 24.692], [5.369, 6.596, 19.035], [0.568, 5.019, 23.225], [5.626, 4.967, 21.114], [7.261, 8.523, 24.755], [2.006, 5.016, 24.755], [7.997, 9.918, 19.433], [0.024, 8.556, 21.049], [5.616, 1.535, 21.072], [9.562, 10.427, 20.632], [0.572, 8.517, 23.223], [4.403, 6.774, 22.748], [7.808, 7.092, 19.72], [2.04, 1.239, 17.201], [5.628, 6.383, 14.814], [4.292, 10.461, 20.615], [0.005, 7.006, 18.884], [5.611, 6.391, 16.752], [0.572, 1.518, 23.222], [7.262, 1.52, 24.753], [6.235, 8.279, 17.204], [5.34, 8.565, 20.954], [1.307, 8.562, 18.998], [4.22, 3.248, 20.572], [2.007, 8.52, 24.754], [5.665, 3.262, 19.079], [6.931, 6.771, 22.944], [1.684, 10.269, 22.937], [9.593, 3.294, 20.552], [0.347, 5.038, 21.039], [8.352, 1.599, 20.717], [9.7, 5.024, 24.7], [6.972, 1.559, 19.222], [9.702, 8.52, 24.695], [8.408, 6.77, 24.327], [4.402, 3.277, 22.749], [9.655, 6.772, 22.738], [7.26, 5.021, 24.757], [3.152, 3.267, 24.333], [8.408, 10.27, 24.324], [5.819, 1.521, 23.232], [9.658, 10.272, 22.738], [3.154, 10.268, 24.33], [8.177, 3.407, 18.994], [6.938, 5.051, 19.481], [1.789, 8.523, 17.098], [6.519, 8.56, 19.119], [3.154, 6.767, 24.333], [5.82, 8.522, 23.232], [1.691, 1.52, 19.147], [3.115, 4.94, 20.624], [5.515, 10.495, 18.997], [4.202, 6.612, 20.671], [1.72, 5.036, 18.753], [2.53, 6.608, 14.444], [6.721, 1.148, 15.138], [3.328, 10.07, 16.829], [7.435, 1.54, 17.258], [9.446, 9.58, 16.428], [3.05, 1.572, 20.819], [6.245, 4.892, 13.377], [2.65, 7.54, 20.016], [7.081, 5.259, 17.403], [0.288, 8.451, 12.317], [6.611, 3.334, 15.108], [4.299, 3.142, 16.945], [8.478, 3.545, 16.608], [0.371, 3.078, 19.008]]}, "structure_after_r2SCAN": {"cell_angstrom": [10.5, 10.5, 30.0], "elements": "O Si O O Si Si O O O O O Si O Si O Si O O Si O O O O Si Si O Si O Si O Si O O O Si Si O O Si O O O Si O Si O Si Si Si O O O Si Si O O O Si O O O O O O O Si O O O O O O O O O Hf Hf O O O O O O O O Hf O O O O O O O Hf O O O O O O Hf Hf O O O O Hf O Hf Hf O O O Hf Hf O O O O Hf O O O Hf O Hf O O O Hf Hf Hf O Hf O Hf O Hf Hf Hf Hf O O Hf Pb Cs Pb Pb O Cs O Pb O O O O Pb Pb O", "tags": "100000110010011000101101101111001010101110010001001100001110001000001010212211122222122112221212211112211111122111121221112122222222221111221111111111111111111", "positions_angstrom": [[8.438, 9.445, 9.667], [5.124, 1.172, 6.265], [5.323, 3.706, 8.603], [8.865, 1.651, 5.968], [7.66, 2.62, 6.487], [10.136, 1.412, 6.938], [7.752, 1.538, 12.252], [3.726, 0.412, 10.417], [8.237, 4.099, 6.234], [4.528, 6.225, 8.609], [2.312, 0.014, 12.574], [8.641, 9.618, 8.095], [7.549, 8.554, 5.243], [3.493, 0.989, 11.911], [4.197, 4.9, 12.446], [0.167, 6.698, 8.629], [8.772, 8.165, 7.393], [3.753, 8.69, 9.07], [2.822, 9.983, 9.458], [9.89, 0.076, 7.816], [1.178, 1.853, 10.155], [5.024, 0.957, 12.552], [0.75, 8.021, 7.833], [9.836, 7.326, 11.623], [0.938, 9.958, 11.803], [2.434, 0.303, 8.129], [7.354, 8.681, 10.609], [8.262, 7.753, 11.589], [3.132, 4.102, 11.597], [3.246, 4.3, 9.961], [5.025, 7.752, 8.654], [9.002, 6.321, 5.425], [6.163, 1.761, 10.3], [10.246, 2.674, 7.967], [9.287, 1.601, 12.892], [6.013, 2.256, 8.8], [9.121, 1.309, 14.436], [3.163, 4.462, 7.206], [0.267, 2.848, 9.472], [1.602, 4.597, 12.002], [6.598, 9.81, 11.449], [3.552, 1.296, 5.885], [1.809, 5.321, 6.904], [3.098, 2.523, 11.986], [9.44, 5.14, 6.453], [1.423, 5.681, 8.456], [2.34, 0.419, 6.519], [10.519, 4.387, 11.846], [8.935, 7.883, 5.784], [7.305, 10.165, 7.37], [1.478, 9.585, 10.304], [9.867, 3.134, 12.626], [4.047, 4.688, 8.598], [1.264, 8.144, 6.284], [5.156, 1.198, 7.903], [0.493, 4.634, 6.183], [6.253, 7.878, 9.732], [6.395, 0.896, 11.652], [10.219, 0.494, 12.092], [9.471, 5.82, 7.93], [0.996, 1.225, 6.113], [10.416, 8.448, 5.38], [9.894, 5.841, 12.312], [2.024, 6.709, 6.037], [6.22, 2.295, 5.775], [6.49, 9.203, 6.322], [7.465, 2.416, 8.091], [5.609, 8.139, 7.178], [10.326, 7.12, 10.106], [2.268, 9.375, 5.996], [10.148, 4.112, 10.238], [5.518, 10.246, 5.588], [4.748, 5.354, 24.414], [8.68, 5.296, 20.584], [7.232, 10.603, 22.647], [8.707, 3.604, 24.033], [9.893, 6.983, 20.327], [0.524, 10.698, 18.712], [3.123, 10.415, 18.966], [1.982, 3.6, 22.648], [4.75, 8.852, 24.411], [7.23, 3.605, 22.651], [9.955, 3.612, 22.446], [4.75, 1.853, 24.411], [4.279, 5.613, 16.611], [6.118, 5.354, 22.941], [4.708, 10.606, 22.454], [0.666, 1.838, 20.792], [3.359, 3.409, 18.558], [1.983, 7.1, 22.65], [2.308, 1.848, 24.461], [10.002, 1.856, 24.4], [5.664, 6.922, 18.721], [0.869, 5.351, 22.933], [5.931, 5.301, 20.816], [7.562, 8.855, 24.462], [2.307, 5.348, 24.463], [8.26, 10.236, 19.218], [0.332, 8.889, 20.755], [5.913, 1.849, 20.777], [9.868, 10.755, 20.346], [0.872, 8.85, 22.93], [4.704, 7.106, 22.455], [8.11, 7.415, 19.416], [2.367, 1.571, 16.911], [6.063, 6.579, 14.506], [4.576, 10.78, 20.327], [0.302, 7.339, 18.597], [5.965, 6.694, 16.447], [0.873, 1.85, 22.93], [7.563, 1.853, 24.461], [6.597, 8.584, 16.9], [5.646, 8.888, 20.668], [1.604, 8.897, 18.735], [4.509, 3.587, 20.283], [2.308, 8.852, 24.461], [5.95, 3.582, 18.788], [7.232, 7.103, 22.651], [1.985, 10.601, 22.645], [9.894, 3.621, 20.26], [0.649, 5.373, 20.728], [8.661, 1.927, 20.465], [10.001, 5.356, 24.407], [7.253, 1.858, 19.012], [10.003, 8.852, 24.402], [8.708, 7.102, 24.034], [4.703, 3.609, 22.456], [9.955, 7.104, 22.446], [7.561, 5.353, 24.464], [3.453, 3.599, 24.04], [8.709, 10.602, 24.031], [6.12, 1.853, 22.94], [9.958, 10.604, 22.446], [3.455, 10.6, 24.037], [8.458, 3.701, 18.722], [7.24, 5.37, 19.19], [2.084, 8.813, 16.838], [6.805, 8.873, 18.836], [3.454, 7.1, 24.04], [6.121, 8.854, 22.939], [1.982, 1.848, 18.853], [3.417, 5.284, 20.336], [5.785, 10.8, 18.703], [4.51, 6.951, 20.384], [2.005, 5.374, 18.487], [2.85, 6.884, 14.273], [6.874, 1.273, 15.088], [3.614, 10.372, 16.559], [7.722, 1.788, 17.05], [9.626, 9.511, 16.205], [3.352, 1.9, 20.526], [6.456, 4.93, 13.164], [2.966, 7.917, 19.778], [7.414, 5.559, 17.106], [0.306, 8.472, 12.305], [6.844, 3.486, 14.904], [4.574, 3.45, 16.668], [8.741, 3.751, 16.34], [0.658, 3.407, 18.706]]}, "run_times": ["melt and quench of 2 cells with the learned potential PET-MAD, 64 runs (159 atoms): 3,173 to 6,071 s each on 4 vCPUs (AMD EPYC).", "r²SCAN relaxation, 127 runs (159 atoms): 117 to 1,198 s each on 16 vCPUs (AMD EPYC, Intel Xeon).", "HSE06 single point, 4 runs (159 atoms): 474 to 796 s each on 16 vCPUs (AMD EPYC, Intel Xeon)."]}